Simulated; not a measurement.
{"material": "amorphous SiO₂/largely crystalline HfO₂ with an oxide layer of 75% Ga and 25% Nd", "family": "dipole layers between amorphous silica and largely crystalline hafnia", "design": {"dopant": "Ga", "codopant": "Nd", "share": 25}, "added_cations_1e14_per_cm2": {"Ga": 5.44, "Nd": 1.81}, "method": "Learned potentials made this structure. NEP89 quenched the two films, and PET-MAD relaxed them, and then, with every mass set to 25 u, melted the middle of the stack at 5000 K, held it at 3200 K for 4.5 ps, cooled it to 1400 K in 9 ps and then to 100 K, and relaxed it. r²SCAN in our DFT code at 500 eV (PAW, Γ point, dipole correction) then relaxed it for up to 12 steps, towards 0.12 eV/Å. Atoms tagged 0 stayed where the potentials put them, and those tagged 2 moved as one body. The undoped stacks' and crystalline oxides' values were calculated beforehand in our DFT code, with the same PAW files. A threshold shift is the vacuum step of a blank, which is the same stack with a layer of HfO₂, less this stack's. The learned potential is poor for open 4f shells, so it melted La in place of Nd, and only the DFT relaxation tells the two apart. There Nd is trivalent, with its 4f electrons held in the core, so their levels are left out of the gap.", "check_against_measurements": "This method missed its check: for six elements, differences between mean shifts were 0.32 V off, where 0.25 was allowed and predicting no change gives 0.44. That supports a large change's direction, and not its size. The other quantities are unchecked. No measured shift was compared for Ga. No measured shift was compared for Nd.", "limits": "There is no silicon channel, gate metal or fixed charge, and the layer was put at the interface by hand. The potentials have no explicit long-range electrostatics. PET-MAD's energies favour large dipoles more than r²SCAN's do, so it probably exaggerates differences between layers. The slab's free faces can set its gap. The melt's height is fixed by an assumed volume for each oxide, which the added thickness mostly repeats.", "note": "This is one small glass. Its step scatters from glass to glass by 0.6 to 1.2 V, depending on the layer, so only the mean of many is a prediction. A state's shares are as our DFT code divides it among the atoms, and another division would give other shares.", "caution": "Some of these results are doubtful; see the notes after them.", "zero_of_the_shifts": "The blank only adds HfO₂ to HfO₂, which should shift nothing, yet its vacuum step lies 0.26 ± 0.05 V from that of the stack with no layer, for an unknown cause. So the zero of these shifts is unsure by about that much, and those from the blank were mostly more negative than the measured ones. This layer's mean shift is negative from the blank and positive from the stack with no layer, so the calculation doesn't show which way it moves a threshold.", "threshold_shift_of_all_cells_V": {"mean": -0.177, "standard_error": 0.075, "cells": 128, "mean_from_the_stack_with_no_layer": 0.088}, "r2SCAN": {"vacuum_step_hafnia_less_silica_eV": -1.651, "slab_gap_eV": 4.104, "highest_filled_state_shares": {"Si": 0.0, "O": 0.93, "Hf": 0.01, "Nd": 0.03, "Ga": 0.03}, "lowest_empty_state_shares": {"Si": 0.0, "O": 0.41, "Hf": 0.59, "Nd": 0.0, "Ga": 0.01}, "threshold_shift_V": 0.171, "largest_force_left_eV_per_angstrom": 0.111, "dopants": {"Ga": {"effective_coordination_number": 4.31, "oxygen_bond_angstrom": 1.883, "share_of_its_oxygens_on_Si": 0.43, "share_of_its_oxygens_on_Hf": 0.48}, "Nd": {"effective_coordination_number": 5.61, "oxygen_bond_angstrom": 2.422, "share_of_its_oxygens_on_Si": 0.33, "share_of_its_oxygens_on_Hf": 0.67}}, "Si_O_Si_bridges": 43, "oxygens_on_one_Si": 10, "O_O_bonds": 0}, "structure_from_the_learned_potentials": {"cell_angstrom": [10.5, 10.5, 29.0], "elements": "Si O Si O O O O O O Si O O Si O O O Si O O O Si O O O Si O O O O O Si O Si Si Si Si Si Si O O O O O Si Si O O O Si O O Si O Si Si O O Si O Si O O O O Si O O O O O Si O O Hf O O O O O O O O Hf Hf O Hf O O Hf O O O O O O O O O Hf Hf Hf Hf Hf Hf Hf O Hf O O O O O Hf Hf Hf Hf O O O Hf O O O Hf O O O Hf O O O O O Hf Hf O O O O Hf O Hf O O Nd O Ga O O O O O O O O Ga Ga Ga O O Ga Ga O Nd", "tags": "00101001100001000111111100000101000011100011011011010110011001000110111021122122111211212121211222121211122111121121221122221122221212211212122111111111111111111111", "positions_angstrom": [[4.132, 8.754, 6.139], [2.688, 8.373, 5.438], [9.966, 0.772, 13.503], [7.721, 10.191, 6.501], [5.623, 8.382, 11.336], [3.812, 10.216, 6.747], [1.936, 1.716, 6.258], [4.352, 2.373, 10.472], [3.149, 8.602, 15.099], [5.612, 3.394, 6.851], [0.353, 2.418, 8.348], [10.269, 0.332, 6.854], [8.254, 7.881, 8.675], [9.41, 2.88, 10.516], [8.756, 3.938, 8.11], [3.432, 5.638, 8.558], [9.342, 2.672, 8.941], [2.022, 3.547, 10.144], [3.658, 7.338, 12.726], [6.931, 2.144, 10.666], [3.092, 7.235, 14.267], [5.952, 4.479, 10.895], [8.788, 1.253, 12.48], [1.652, 6.098, 10.308], [0.407, 1.832, 6.809], [3.043, 1.366, 8.527], [9.001, 9.326, 8.658], [4.945, 4.82, 6.428], [0.233, 7.231, 5.759], [9.17, 10.388, 14.66], [9.237, 6.753, 6.198], [3.396, 7.948, 10.054], [8.638, 3.799, 6.483], [2.546, 6.866, 9.183], [3.883, 5.871, 7.003], [1.753, 7.31, 6.285], [4.005, 8.332, 11.516], [8.248, 2.478, 11.574], [3.314, 9.721, 12.017], [9.83, 2.774, 5.982], [2.514, 5.866, 6.107], [5.71, 3.415, 8.456], [2.756, 3.336, 18.004], [0.824, 5.28, 13.849], [7.04, 8.724, 6.281], [7.958, 3.769, 12.524], [2.011, 1.128, 10.907], [8.46, 1.379, 8.463], [5.725, 3.101, 10.069], [0.676, 10.451, 12.791], [4.424, 7.41, 7.027], [7.102, 7.732, 11.6], [5.634, 8.903, 5.477], [6.622, 4.744, 12.364], [1.918, 4.763, 11.235], [9.16, 6.843, 7.82], [8.917, 5.226, 5.77], [2.827, 2.143, 9.957], [7.874, 7.461, 10.177], [3.354, 1.25, 6.959], [6.888, 8.104, 7.803], [7.987, 8.674, 12.554], [7.098, 3.296, 6.186], [4.581, 2.198, 6.447], [8.854, 0.055, 7.613], [0.632, 4.816, 12.301], [2.815, 1.253, 13.507], [1.863, 7.658, 7.904], [6.981, 6.306, 12.381], [5.743, 4.268, 13.62], [2.203, 0.359, 12.302], [8.114, 7.74, 5.535], [9.145, 1.497, 23.508], [6.754, 1.52, 18.052], [8.039, 4.989, 19.857], [6.336, 1.494, 23.558], [9.146, 4.999, 23.506], [0.496, 8.379, 16.281], [1.406, 3.245, 21.747], [3.902, 8.495, 23.509], [8.043, 8.564, 19.87], [0.111, 4.946, 19.736], [1.614, 8.58, 17.992], [10.44, 10.244, 23.135], [3.867, 5.994, 14.931], [4.186, 3.265, 19.427], [3.896, 1.502, 23.504], [5.491, 6.833, 17.868], [7.774, 1.496, 22.035], [5.513, 3.267, 17.78], [3.937, 6.744, 21.549], [5.606, 10.233, 17.791], [9.152, 8.497, 23.509], [5.266, 5.02, 19.622], [2.546, 6.74, 17.961], [3.893, 4.999, 23.51], [6.335, 4.995, 23.56], [3.931, 3.252, 21.549], [6.713, 5.107, 18.145], [5.19, 6.746, 23.135], [6.728, 8.473, 18.249], [2.525, 4.997, 22.033], [9.464, 3.197, 19.46], [9.395, 6.648, 19.402], [4.095, 6.776, 19.414], [6.656, 3.246, 21.746], [10.443, 6.746, 23.131], [0.087, 1.493, 19.665], [0.241, 3.222, 17.716], [8.037, 1.383, 19.787], [0.058, 8.389, 19.295], [9.182, 3.244, 21.552], [1.491, 4.934, 18.259], [1.58, 1.558, 18.092], [7.773, 4.996, 22.035], [4.205, 10.262, 19.453], [9.185, 10.244, 21.551], [1.087, 4.996, 23.556], [7.966, 6.793, 18.017], [9.439, 10.269, 19.424], [1.086, 1.495, 23.562], [6.342, 8.497, 23.561], [6.66, 10.245, 21.743], [5.186, 3.246, 23.133], [6.09, 9.609, 14.841], [8.203, 10.133, 17.711], [6.661, 6.747, 21.748], [5.193, 10.244, 23.133], [1.41, 10.246, 21.747], [3.936, 10.242, 21.552], [2.795, 8.51, 19.868], [9.186, 6.747, 21.549], [2.813, 1.47, 19.834], [2.529, 8.497, 22.035], [2.522, 1.496, 22.036], [5.331, 1.522, 19.574], [2.773, 5.04, 19.901], [1.412, 6.748, 21.741], [2.049, 1.355, 16.183], [10.436, 3.244, 23.135], [10.388, 6.074, 17.507], [7.778, 8.496, 22.036], [1.093, 8.494, 23.558], [5.332, 8.525, 19.708], [8.909, 3.387, 15.737], [6.879, 1.932, 15.993], [9.918, 6.902, 15.885], [0.019, 2.078, 14.304], [6.985, 4.739, 16.132], [0.228, 10.431, 17.722], [2.88, 10.172, 17.898], [8.505, 8.118, 15.701], [3.198, 4.636, 12.2], [4.079, 3.007, 15.078], [8.108, 3.22, 17.983], [3.885, 4.491, 13.894], [7.665, 9.068, 14.276], [1.93, 2.359, 14.709], [9.904, 5.453, 14.701], [1.728, 4.178, 14.65], [5.732, 3.417, 15.699], [9.582, 9.658, 16.352], [1.499, 6.741, 14.066], [4.228, 0.047, 15.434]]}, "structure_after_r2SCAN": {"cell_angstrom": [10.5, 10.5, 29.0], "elements": "Si O Si O O O O O O Si O O Si O O O Si O O O Si O O O Si O O O O O Si O Si Si Si Si Si Si O O O O O Si Si O O O Si O O Si O Si Si O O Si O Si O O O O Si O O O O O Si O O Hf O O O O O O O O Hf Hf O Hf O O Hf O O O O O O O O O Hf Hf Hf Hf Hf Hf Hf O Hf O O O O O Hf Hf Hf Hf O O O Hf O O O Hf O O O Hf O O O O O Hf Hf O O O O Hf O Hf O O Nd O Ga O O O O O O O O Ga Ga Ga O O Ga Ga O Nd", "tags": "00101001100001000111111100000101000011100011011011010110011001000110111021122122111211212121211222121211122111121121221122221122221212211212122111111111111111111111", "positions_angstrom": [[4.132, 8.754, 6.139], [2.688, 8.373, 5.438], [9.897, 0.675, 13.226], [7.721, 10.191, 6.501], [5.611, 8.274, 11.333], [3.812, 10.216, 6.747], [1.936, 1.716, 6.258], [4.253, 2.45, 10.475], [2.775, 8.443, 15.298], [5.612, 3.394, 6.851], [0.353, 2.418, 8.348], [10.269, 0.332, 6.854], [8.254, 7.881, 8.675], [9.334, 2.921, 10.506], [8.756, 3.938, 8.11], [3.432, 5.638, 8.558], [9.342, 2.672, 8.941], [1.929, 3.572, 10.081], [3.619, 7.497, 12.846], [6.826, 2.098, 10.611], [2.869, 7.179, 14.255], [5.967, 4.482, 10.834], [8.698, 1.073, 12.204], [1.551, 6.125, 10.233], [0.407, 1.832, 6.809], [3.043, 1.366, 8.527], [9.001, 9.326, 8.658], [4.945, 4.82, 6.428], [0.233, 7.231, 5.759], [9.059, 10.352, 14.379], [9.237, 6.753, 6.198], [3.401, 7.885, 10.091], [8.638, 3.799, 6.483], [2.546, 6.866, 9.183], [3.883, 5.871, 7.003], [1.753, 7.31, 6.285], [4.005, 8.332, 11.528], [8.157, 2.401, 11.486], [3.303, 9.759, 11.868], [9.83, 2.774, 5.982], [2.514, 5.866, 6.107], [5.71, 3.415, 8.456], [2.736, 3.158, 17.533], [0.572, 5.31, 13.718], [7.04, 8.724, 6.281], [7.868, 3.622, 12.542], [1.874, 1.127, 10.748], [8.46, 1.379, 8.463], [5.658, 3.099, 10.042], [0.634, 10.324, 12.602], [4.424, 7.41, 7.027], [7.108, 7.659, 11.546], [5.634, 8.903, 5.477], [6.626, 4.707, 12.301], [1.775, 4.791, 11.15], [9.16, 6.843, 7.82], [8.917, 5.226, 5.77], [2.752, 2.182, 9.905], [7.862, 7.374, 10.135], [3.354, 1.25, 6.959], [6.888, 8.104, 7.803], [8.006, 8.641, 12.426], [7.098, 3.296, 6.186], [4.581, 2.198, 6.447], [8.854, 0.055, 7.613], [0.48, 4.779, 12.181], [2.734, 1.276, 13.261], [1.863, 7.658, 7.904], [7.039, 6.246, 12.363], [5.623, 4.268, 13.473], [2.125, 0.332, 12.106], [8.114, 7.74, 5.535], [9.154, 1.354, 23.001], [6.781, 1.387, 17.582], [8.053, 4.889, 19.363], [6.345, 1.351, 23.051], [9.154, 4.856, 22.999], [0.082, 8.116, 15.931], [1.415, 3.103, 21.24], [3.91, 8.352, 23.002], [8.041, 8.405, 19.335], [0.161, 4.779, 19.302], [1.654, 8.444, 17.296], [10.449, 10.101, 22.628], [3.649, 5.926, 14.88], [4.178, 3.138, 18.933], [3.905, 1.359, 22.997], [5.539, 6.687, 17.388], [7.782, 1.353, 21.528], [5.508, 3.167, 17.299], [3.946, 6.602, 21.042], [5.594, 10.105, 17.23], [9.16, 8.354, 23.002], [5.266, 4.889, 19.148], [2.496, 6.58, 17.482], [3.902, 4.856, 23.003], [6.344, 4.852, 23.053], [3.94, 3.11, 21.042], [6.724, 4.954, 17.699], [5.199, 6.603, 22.628], [6.753, 8.346, 17.678], [2.533, 4.854, 21.526], [9.475, 3.045, 18.992], [9.474, 6.487, 18.926], [4.084, 6.649, 18.896], [6.665, 3.103, 21.239], [10.452, 6.603, 22.624], [0.094, 1.329, 19.231], [0.202, 3.03, 17.26], [8.049, 1.272, 19.34], [0.08, 8.215, 18.756], [9.191, 3.102, 21.045], [1.479, 4.768, 17.739], [1.556, 1.406, 17.689], [7.782, 4.853, 21.528], [4.219, 10.11, 18.948], [9.194, 10.101, 21.044], [1.095, 4.854, 23.05], [8.068, 6.65, 17.429], [9.481, 10.09, 18.971], [1.094, 1.352, 23.055], [6.351, 8.354, 23.054], [6.668, 10.102, 21.236], [5.194, 3.103, 22.626], [5.752, 9.764, 14.194], [8.194, 10.15, 17.324], [6.67, 6.604, 21.242], [5.202, 10.101, 22.626], [1.418, 10.103, 21.24], [3.944, 10.1, 21.045], [2.803, 8.391, 19.31], [9.194, 6.604, 21.042], [2.828, 1.329, 19.379], [2.537, 8.354, 21.528], [2.531, 1.354, 21.529], [5.338, 1.384, 19.055], [2.788, 4.893, 19.39], [1.421, 6.605, 21.234], [1.909, 1.225, 15.754], [10.445, 3.102, 22.628], [10.309, 5.769, 17.066], [7.786, 8.353, 21.529], [1.101, 8.352, 23.051], [5.34, 8.397, 19.16], [8.969, 3.34, 15.382], [6.918, 1.857, 15.527], [9.281, 6.766, 15.773], [-0.073, 2.035, 13.929], [7.034, 4.643, 15.706], [0.254, 10.27, 17.255], [2.884, 10.106, 17.409], [7.98, 8.223, 15.516], [3.06, 4.731, 12.114], [3.938, 2.99, 14.832], [8.092, 3.094, 17.552], [3.788, 4.517, 13.747], [7.404, 9.225, 14.007], [1.825, 2.406, 14.43], [9.583, 5.496, 14.407], [1.348, 4.181, 14.638], [5.743, 3.304, 15.263], [9.465, 9.577, 15.99], [1.349, 6.715, 13.846], [3.965, 0.01, 15.137]]}, "notes_on_the_results": {"known_limit": "Where our DFT code holds a lanthanide's 4f shell in the core, it uses pslibrary's PAW files with an added f projector. That projector was set by agreement with VASP, so a repeat in VASP isn't wholly independent. "}, "run_times": ["melt and quench of 2 cells with the learned potential PET-MAD, 64 runs (164 atoms): 2,640 to 5,559 s each on 4 vCPUs (AMD EPYC, Intel Xeon).", "r²SCAN relaxation in our DFT code, 128 runs (164 atoms): 117 to 1,167 s each on 16 vCPUs (AMD EPYC, Intel Xeon).", "HSE06 single point in our DFT code, 4 runs (164 atoms): 481 to 775 s each on 16 vCPUs (AMD EPYC, Intel Xeon)."]}